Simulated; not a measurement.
{"formula": "C8H20N2O10", "space_group": "P2_1/c", "property": "spin–orbit splittings at the band edges", "method": {"name": "r²SCAN with spin–orbit coupling", "program": "dft", "known_error": "In our tests on 11 semiconductors with no atom heavier than tellurium, r²SCAN's split-off energies were typically 5% under the measured ones (in Carrier and Wei, arXiv:cond-mat/0403409), while its gaps are usually too narrow, and its spin splittings have had only one test against measurement (Sakano et al., arXiv:1205.3005)."}, "notes": ["The bands, and so the gap, were made self-consistent with spin–orbit coupling, with no atom moved.", "The crystal has an inversion, which with time reversal keeps every level twofold, so no band's spins are split.", "Coordinates of k are in the reciprocal axes of the conventional cell.", "The remaining notes are on the crystal's structure and ground state.", "In a crystal of molecules, the gap in r²SCAN+rVV10 was typically 35 to 45% narrower than by G₀W₀ in our tests."], "values": {"r²SCAN_gap_without_the_coupling_eV": 4.25, "r²SCAN_gap_with_the_coupling_eV": 4.25, "valence_top_at": "zone-boundary point k = (0.5, 0, 0)", "conduction_bottom_at": "zone-boundary point k = (0.5, 0, 0)", "valence_spin_splitting_meV": 0, "valence_spin_splitting_coefficient_α_eV_Å": 0, "conduction_spin_splitting_meV": 0, "conduction_spin_splitting_coefficient_α_eV_Å": 0}, "structure": {"cell": {"a": 4.843, "b": 11.035, "c": 12.811, "beta": 106.8}, "sites": [["C", "4e", 0.0166, 0.152, 0.3956], ["C", "4e", 0.0951, 0.5268, 0.4663], ["C", "4e", 0.3956, 0.1719, 0.729], ["C", "4e", 0.4674, 0.7117, 0.8568], ["H", "4e", 0.0194, 0.1277, 0.3132], ["H", "4e", 0.0522, 0.2496, 0.4073], ["H", "4e", 0.1902, 0.102, 0.4531], ["H", "4e", 0.162, 0.182, 0.6974], ["H", "4e", 0.2649, 0.6347, 0.0197], ["H", "4e", 0.3426, 0.017, 0.8094], ["H", "4e", 0.318, 0.5352, 0.6975], ["H", "4e", 0.4238, 0.6479, 0.4492], ["H", "4e", 0.4169, 0.5108, 0.1913], ["H", "4e", 0.4733, 0.2295, 0.801], ["O", "4e", 0.051, 0.0076, 0.87], ["O", "4e", 0.2588, 0.6183, 0.0941], ["O", "4e", 0.2843, 0.6022, 0.5159], ["O", "4e", 0.3033, 0.6444, 0.8875], ["O", "4e", 0.4585, 0.1798, 0.1079], ["N", "4e", 0.4656, 0.0448, 0.7597]], "relaxed_in": "r²SCAN+rVV10", "starting_structure": "a measured one from the Crystallography Open Database"}, "ground_state": {"method": "r²SCAN+rVV10", "program": "dft", "energy_above_hull_meV_per_atom": 130, "magnetic_order": "none"}, "notes_on_the_results": {"notes": ["Without the coupling, neither edge is a threefold level that lies clear of the other bands, so no split-off energy is given.", "The remaining notes are on the crystal's structure and ground state.", "Its volume ends 7% smaller than in the measured structure from which it began. The calculation leaves out thermal and zero-point expansion."]}, "run_times": {"this_property": ["r²SCAN single point, 2 runs (80 atoms): 19 s (20 k-points) and 25 s (72 k-points) on 16 vCPUs (Intel Xeon).", "r²SCAN single point with band energies, 2 runs (80 atoms, 20 k-points): 19 s (bands at 55 k-points) and 21 s (bands at 32 k-points) on 16 vCPUs.", "r²SCAN+SOC single point with band energies (80 atoms, 20 k-points, with a search for the band edges over many further k-points): 85 s on 16 vCPUs (Intel Xeon).", "Together these used 45 vCPU-minutes."]}}